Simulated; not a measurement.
{"formula": "C14H6AgN7O3", "space_group": "Cm", "property": "orbital make-up of the electronic states", "method": {"name": "r²SCAN+rVV10, with Löwdin's projections of the states", "program": "our DFT code", "known_error": "In our tests on 61 crystals, our DFT code and VASP agreed within 0.05 eV on a centre and 1 point on a share nine times in ten, but another choice of orbitals often changes a share by 10 to 60% of itself, and typically moves a centre by 0.1 eV, or by 0.3 for an early metal's d and 0.7 for a metal's p."}, "notes": ["Our DFT code projects the states on free atoms' orbitals, made orthogonal by Löwdin's method, and our own script averages over energy, so counts and shares are approximate.", "A shell's centre is the mean energy of the middle 80% of its filled states, over all its element's atoms, and its marks are the means around their 10% and 90% points. Its count includes its share of the bonds, so a formally empty shell has one too.", "What a shell has below the lowest energy that is counted, as in the 2s bands of N, O and F, is left out, so its count can be short.", "Energies are from the valence-band top, and states are counted down to −12 eV. A shell may have gaps between its marks, so its centre is a mean and needn't be a level. Weight in a distant band can pull a mark far out, and the centre too.", "The shares of the highest filled and the lowest empty state are means over any states that are degenerate with them. Those within 0.3 eV can differ, since a flatter band nearby can outweigh that state.", "The rest of the states lies in shells that aren't named, such as most elements' outer s, or in no orbital, as between the atoms. Most metals' empty p shells aren't projected on, so their neighbours' counts and shares take in part of that weight.", "The remaining notes are on the crystal's structure and ground state.", "r²SCAN+rVV10 puts Cu's and Ag's filled d levels too high, so such a compound's gap is typically 0.6 to 1.1 eV too narrow, and can close."], "structure": {"cell": {"a": 7.266, "b": 24.226, "c": 5.238, "beta": 127.97}, "sites": [["Ag", "2a", 0.0185, 0, -0.0064], ["C", "4b", 0.0738, 0.1332, 0.6263], ["C", "4b", 0.1106, 0.0889, 0.4927], ["C", "4b", 0.2311, 0.1426, 0.9651], ["C", "4b", 0.2347, 0.3433, 0.0882], ["C", "4b", 0.2828, 0.3892, 0.9803], ["C", "4b", 0.3379, 0.2865, 0.5468], ["C", "4b", 0.3812, 0.3319, 0.4183], ["O", "2a", 0.3621, 0, 0.0304], ["O", "2a", 0.5057, 0, 0.5379], ["O", "2a", 0.7374, 0, 0.4057], ["N", "2a", 0.5358, 0, 0.3277], ["N", "4b", 0.3043, 0.2507, 0.659], ["N", "4b", 0.3605, 0.1495, 0.2419], ["N", "4b", 0.4667, 0.4221, 0.1768], ["H", "4b", 0.0866, 0.3172, 0.919], ["H", "4b", 0.1692, 0.3998, 0.7254], ["H", "4b", 0.2589, 0.0616, 0.6458]], "relaxed_in": "r²SCAN+rVV10", "starting_structure": "a measured one from the Crystallography Open Database"}, "values": {"filled_shells": {"Ag 4d": {"electrons_per_atom": 9.9, "centre_eV": -1.55, "lower_mark_eV": -3.5, "upper_mark_eV": -0.4}, "C 2p": {"electrons_per_atom": 2.4, "centre_eV": -5.75, "lower_mark_eV": -9.5, "upper_mark_eV": -2.5}, "O 2p": {"electrons_per_atom": 4.5, "centre_eV": -3.85, "lower_mark_eV": -8.8, "upper_mark_eV": -0.9}, "N 2p": {"electrons_per_atom": 3.2, "centre_eV": -4.55, "lower_mark_eV": -7.9, "upper_mark_eV": -2.5}, "H 1s": {"electrons_per_atom": 0.6, "centre_eV": -6.67, "lower_mark_eV": -9.8, "upper_mark_eV": -4.2}}, "shares_within_0.3_eV_of_the_valence_band_top_percent": {"O 2p": 60, "Ag 4d": 37, "N 2p": 1, "C 2p": 1, "the rest": 1}, "shares_within_0.3_eV_of_the_conduction_band_bottom_percent": {"C 2p": 60, "N 2p": 36, "Ag 4d": 1, "the rest": 3}, "shares_of_the_highest_filled_state_percent": {"O 2p": 61, "Ag 4d": 38, "the rest": 1}, "shares_of_the_lowest_empty_state_percent": {"C 2p": 56, "N 2p": 39, "Ag 4d": 2, "the rest": 3}}, "ground_state": {"method": "r²SCAN+rVV10", "program": "our DFT code", "energy_above_hull_meV_per_atom": 475, "magnetic_order": "none"}, "notes_on_the_results": {"notes": ["The remaining notes are on the crystal's structure and ground state.", "Its volume ends 5% smaller than in the measured structure from which it began. The calculation leaves out thermal and zero-point expansion."]}, "run_times": {"this_property": ["Our DFT code, r²SCAN+rVV10 single point with density of states (31 atoms, 5×5×5 k-mesh, 11×11×11 k-mesh for the density of states): 3.1 min on 16 vCPUs (AMD EPYC)."]}}